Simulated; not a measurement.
{"what": "The least recoil energy that knocks F off a surface, as in sputtering and in the ion step of plasma atomic layer etching", "surface": "bare W(110), then modified (added F: 4 in the cell, or 4.7 per nm²)", "kick": "It's given to the F atom, along the outward normal.", "series": "Other records change the material, its ending, the modifier, its coverage, the kicked atoms or the angle.", "method": "Born–Oppenheimer molecular dynamics in plane-wave PAW DFT, with r²SCAN in VASP, a cutoff of 400 eV and no dipole correction. It has a shifted 2×2 mesh, Gaussian smearing of 0.2 eV, whose free energy it follows, and the PAW files F and W.", "search": "The kicked atoms are given one common velocity, and the rest start still, at 0 K. Velocity Verlet moves them on VASP's forces, with no thermostat and a time step that keeps each move under about 0.1 Å. As bonds stretch, the electrons are solved again from spin-polarised starts, and a lower state is taken. A trial near the threshold then goes back to about where that state became the lower. The energy that it still gains is added to the outward motion of the kicked atoms and their ligands. A trial ends once the leading atom has turned back, or has come clear, with whatever it carries, by 2.5 Å more than the covalent radii's sum and at least 4 Å, or by 0.8 Å less once it's over the whole slab and pulled by under 0.2 eV/Å. One that does neither in 1.6 ps or 700 steps, or that nears the slab's next image, counts as not leaving. One that is clear counts as leaving if it has energy to spare. That is its kinetic energy along the normal, less the binding that remains and the numerical drift of the total energy, of which a hot molecule, or one with atoms that weren't kicked, is charged only its rise's share. The binding comes from the slab and the fragment calculated apart, each neutral and as it stands. Kicks are tried until one that takes it off and one that doesn't lie within 6%. That assumes that a stronger kick never does less, which can fail where the atom runs into others or can take them with it. Where that seemed likely, a weaker kick was tried too.", "limits": "This is one site and one direction, and counts only the first flight. What leaves is taken to be neutral, and the electrons stay in their lowest state that was found. Their total spin is free to change, which a real flight may be too quick for, and would then cost more. There are no vibrations, which would spread the threshold, and no spin–orbit coupling, which would lower it for a heavy open-shell atom. It isn't the ion energy at which sputtering begins, since an ion passes on only part of its energy, and that has to be turned outwards.", "check_against_measurements": "Three thresholds in r²SCAN were checked against electron-beam damage. A threshold's largest part is the energy to free an atom, which was checked by 24 elements' cohesive energies, without zero-point or spin–orbit terms. In r²SCAN those are a mean of 0.36 eV (6%) off, and the differences between elements 0.51 eV (25%), of which 94% have the right sign. The three thresholds meet the marks that were set beforehand, but those differences miss theirs, of 20%, so a comparison between elemental solids is rough. Its bonds to other elements weren't checked.", "slab": "W₆₀F₄, over 85 Å². The slab was cut from the bulk crystal, with 5 atomic layers. The lowest 2 are held at the bulk's places. The modified layer is the lowest, in r²SCAN+rVV10 in our DFT code, of those that learned potentials proposed after 7,363 trial structures. A plasma leaves a layer that is less ordered, and often thicker. Its lattice is r²SCAN+rVV10's, from our DFT code. Its free atoms were relaxed in r²SCAN in VASP, to a largest force of 0.04 eV/Å.", "threshold_in_r²SCAN": {"eV": 5.53, "between_eV": [5.41, 5.708], "found": "where the spare energy vanishes, by interpolation", "the_F_leaves_just_above_it_as": "F", "ratio_to_the_frozen_removal_energy": 1.02}, "doubts": ["Some of these results are doubtful; see the notes after them."], "the_kicked_atoms": {"about": "In r²SCAN, before the kick. Bonds are judged by distance, up to 1.25 times the covalent radii's sum, but none is counted between a compound's cations, and only one for an H on a non-metal. Bader's charges scatter by about 0.1 e between like atoms.", "kicked_mass_Da": 19.0, "depth_of_the_F_under_the_highest_atom_Å": 0.0, "bonds_to_the_rest_Å": {"F–W": [2.1, 2.13]}, "Bader_charges_e": {"the_kicked_F": -0.68, "mean_of_the_atoms_that_hold_it": {"W": 0.29}}}, "frozen_removal_energy": {"about": "The energy to take the kicked atoms far away with every atom frozen, theirs and the slab's, as single points on the r²SCAN structure. The slab and the free atoms are each neutral, and each the lowest that a few starting spins led to. The other methods start from r²SCAN's electronic states, and only rVV10 has long-range dispersion. Nothing relaxes, so it's more than a desorption energy.", "eV": {"r²SCAN": 5.42, "r²SCAN+rVV10": 5.51, "PBEsol": 5.72, "RPBE": 4.95}, "the_methods": "agree that it costs energy", "spread_eV": 0.78, "spread_%_of_r²SCAN's": 14.3, "moments_in_r²SCAN_μB": {"free F": 1, "the slab that is left": 0.03}}, "trials_in_r²SCAN": [{"kick_eV": 5.41, "outcome": "F comes clear, but would fall back", "after_fs": 60, "steps_calculated": 32, "highest_rise_Å": 2.65, "kinetic_energy_along_the_normal_eV": 0.75, "binding_that_remains_eV": 0.89, "spare_eV": -0.12, "gained_by_changes_of_spin_state_eV": 0.02, "drift_of_the_total_energy_%_of_the_kick": -0.3}, {"kick_eV": 5.708, "outcome": "F leaves", "after_fs": 67, "steps_calculated": 37, "highest_rise_Å": 3.01, "binding_that_remains_eV": 0.78, "spare_eV": 0.19, "gained_by_changes_of_spin_state_eV": 0.01, "drift_of_the_total_energy_%_of_the_kick": -3.1}, {"kick_eV": 7.894, "outcome": "F leaves", "after_fs": 45, "steps_calculated": 34, "highest_rise_Å": 3.04, "kinetic_energy_along_the_normal_eV": 3.19, "binding_that_remains_eV": 0.8, "spare_eV": 2.39, "gained_by_changes_of_spin_state_eV": 0.06, "drift_of_the_total_energy_%_of_the_kick": 0.0}], "the_slowest_flight_that_left": {"about": "In r²SCAN, after the kick of 5.708 eV. The rise, the kinetic energy and the pull are along the normal, for the centre of mass of the kicked atoms with any ligands that hung on them, less any that have broken away. Their moment is that within the PAW spheres, which hold only part of it.", "columns": ["fs", "rise_Å", "kinetic_energy_eV", "the_cell's_potential_energy_eV", "pull_back_eV_per_Å", "moment_μB"], "rows": [[7.31, 0.54, 4.64, 1.07, 2.93, 0.0], [15.82, 1.07, 3.13, 2.55, 2.63, 0.0], [24.42, 1.51, 2.16, 3.5, 1.84, 0.0], [37.1, 2.04, 1.38, 4.24, 1.09, 0.0], [52.54, 2.57, 0.99, 4.51, 0.6, 0.45], [67.38, 3.01, 4.61, 0.36, 0.49]], "hardest_pull_eV_per_Å": 3.04, "at_a_rise_of_Å": 0.62, "as_F_comes_clear": {"angle_from_the_normal_deg": 3, "kinetic_energy_of_its_sideways_motion_eV": 0.0, "kinetic_energy_of_the_slab_eV": 0.13, "largest_move_of_an_atom_of_the_slab_Å": 0.08}}, "least_energy_of_a_particle_that_could_give_the_kick": {"about": "By the kinematics of one elastic head-on collision, from the r²SCAN threshold. They hold only for one direct hit from behind the atom, as by an electron that has crossed a thin foil, and aren't thresholds for a plasma's ions.", "an_ion_eV": {"He": 9.61, "Ne": 5.53, "Ar": 6.33, "Kr": 9.17, "Xe": 12.5}, "an_electron_keV": 45.8}, "tests_of_the_method": {"The frozen removal energy in r²SCAN on a shifted 4×4 mesh": {"eV": 5.4, "difference_eV": -0.02, "difference_%": -0.4}}, "structure": {"about": "In Å, with atoms counted from 0.", "cell": [[10.485, 0.0, 0.0], [-3.813, 8.088, 0.0], [0.0, 0.0, 24.5]], "symbols": ["W", "W", "W", "W", "W", "W", "W", "W", "W", "W", "W", "W", "W", "W", "W", "W", "W", "W", "W", "W", "W", "W", "W", "W", "W", "W", "W", "W", "W", "W", "W", "W", "W", "W", "W", "W", "W", "W", "W", "W", "W", "W", "W", "W", "W", "W", "W", "W", "W", "W", "W", "W", "W", "W", "W", "W", "W", "W", "W", "W", "F", "F", "F", "F"], "positions": [[-0.477, 4.718, 2.0], [0.0, 7.414, 2.0], [1.43, 0.674, 2.0], [1.906, 3.37, 2.0], [2.383, 6.066, 2.0], [4.289, 2.022, 2.0], [4.766, 4.718, 2.0], [5.242, 7.414, 2.0], [6.672, 0.674, 2.0], [7.149, 3.37, 2.0], [-2.86, 6.066, 2.0], [-0.953, 2.022, 2.0], [0.953, 5.392, 4.235], [5.242, 0.0, 4.235], [2.86, 1.348, 4.235], [3.336, 4.044, 4.235], [3.813, 6.74, 4.235], [5.719, 2.696, 4.235], [6.196, 5.392, 4.235], [0.0, 0.0, 4.235], [8.102, 1.348, 4.235], [-1.906, 4.044, 4.235], [-1.43, 6.74, 4.235], [0.477, 2.696, 4.235], [2.392, 6.064, 6.458], [6.666, 0.677, 6.458], [4.289, 2.026, 6.474], [4.765, 4.714, 6.478], [5.25, 7.412, 6.468], [7.152, 3.374, 6.466], [-2.867, 6.068, 6.468], [1.431, 0.678, 6.478], [-0.956, 2.018, 6.466], [-0.47, 4.715, 6.458], [-0.009, 7.416, 6.458], [1.906, 3.366, 6.474], [3.821, 6.733, 8.686], [8.106, 1.333, 8.684], [5.716, 2.706, 8.73], [6.184, 5.398, 8.729], [0.012, -0.005, 8.729], [-1.911, 4.059, 8.684], [-1.438, 6.747, 8.687], [2.861, 1.346, 8.746], [0.48, 2.686, 8.73], [0.956, 5.401, 8.674], [5.239, -0.009, 8.674], [3.335, 4.046, 8.746], [5.225, 7.391, 10.868], [-1.059, 2.088, 10.835], [7.254, 3.304, 10.834], [-2.842, 6.09, 10.868], [1.527, 0.583, 10.938], [-0.431, 4.707, 10.811], [-0.006, 7.429, 10.827], [4.412, 1.97, 10.879], [1.783, 3.422, 10.879], [2.389, 6.052, 10.827], [6.627, 0.685, 10.811], [4.668, 4.81, 10.937], [9.97, 0.717, 12.334], [11.015, 11.442, 12.453], [6.712, 4.676, 12.333], [1.853, 2.04, 12.453]], "held_atoms": [0, 1, 2, 3, 4, 5, 6, 7, 8, 9, 10, 11, 12, 13, 14, 15, 16, 17, 18, 19, 20, 21, 22, 23], "kicked_atoms": [61], "direction_of_the_kick": [0, 0, 1], "moves_of_over_0.2_Å_by_the_end_of_the_trial_at_5.708_eV": {"F 61": [0.08, 0.01, 3.01]}}, "notes_on_the_results": {"doubts": ["At 5.41 eV much binding remained where the trajectory stopped, 0.89 eV (16% of the kick). That usually means that the fragment still shares charge with the slab, which r²SCAN exaggerates. Any further loss to the slab is neglected."]}, "run_times": ["r²SCAN relaxation in VASP (64 atoms): 1,545 s on 32 vCPUs (AMD EPYC).", "single point in VASP (r²SCAN), 7 runs (63 to 64 atoms): 215 to 925 s each on 32 vCPUs (AMD EPYC, Intel Xeon).", "single points of a free atom or molecule in VASP, in several spin states (r²SCAN) (1 atoms): 45 s on 16 vCPUs (AMD EPYC).", "a leg of a r²SCAN trajectory in VASP, 7 runs (64 atoms): 2,281 to 12,405 s each on 32 vCPUs (AMD EPYC, Intel Xeon).", "single points in VASP (r²SCAN, r²SCAN+rVV10, PBEsol, RPBE), 2 runs (63 to 64 atoms): 360 to 426 s each on 32 vCPUs (AMD EPYC, Intel Xeon).", "single points of a free atom or molecule in VASP, in several spin states (r²SCAN, r²SCAN+rVV10, PBEsol, RPBE) (1 atoms): 59 s on 16 vCPUs (AMD EPYC).", "r²SCAN single point in VASP, with Bader's charges by critic2 (64 atoms): 350 s on 32 vCPUs (AMD EPYC)."]}